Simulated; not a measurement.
{"formula": "Ce4AsS3", "space_group": "I4/mmm", "property": "relaxed structure and formation energy", "method": {"name": "r²SCAN", "program": "dft", "known_error": "On compounds other than oxides and halides in our tests, it missed measured formation enthalpies by 0.06 eV per atom and volumes by 1.6% on average. Its competing phases and elements may have used any of our builds. Put on one zero, their energies agreed within 0.13 meV per atom in nine of ten, but about one magnetic run in fifty ended in another state."}, "notes": ["A learned potential took the relaxation's first steps, and DFT finished it. No distortion of lower symmetry was looked for, except any that an order of spins or orbitals brings, so the crystal may be unstable against one.", "The hull is built from a list of measured and predicted phases of these elements, in the same method. Most of those were relaxed by a learned potential and then loosely by DFT, which in a few left the potential's cell as it was.", "The states at the Fermi level are averaged over about 0.1 eV.", "A label such as Ce1 counts that element's sites, in the structure's order.", "The formation energy is relative to fcc Ce, black As (not its usual form) and orthorhombic S₈.", "Our list of phases has no other structure of this formula, so none was compared.", "r²SCAN leaves the 4f electron of trivalent Ce at the Fermi level, which can make an insulator a metal. A partly filled 4f shell has several states in r²SCAN, and a calculation can end in one that is up to 0.1 eV per atom above the lowest.", "r²SCAN can give a metal moments that are too large, or that the real one lacks, and can choose the wrong order.", "The moment on Ce is the spin alone, without the orbital moment, which opposes the spin and is usually larger."], "caution": "Some of these results are doubtful; see the notes after them.", "structure": {"cell": {"a": 5.886, "c": 11.773}, "sites": [["Ce", "4c", 0, 0.5, 0], ["Ce", "4e", 0, 0, 0.252], ["As", "2a", 0, 0, 0], ["S", "2b", 0, 0, 0.5], ["S", "4d", 0, 0.5, 0.25]], "relaxed_in": "r²SCAN", "before_relaxation": {"source": "a calculated one from the Alexandria database", "space_group": "I4/mmm", "cell": {"a": 5.772, "c": 11.538}, "sites": [["Ce", "4c", 0, 0.5, 0], ["Ce", "4e", 0, 0, 0.2539], ["As", "2a", 0, 0, 0], ["S", "2b", 0, 0, 0.5], ["S", "4d", 0, 0.5, 0.25]]}}, "values": {"formation_energy_eV_per_atom": -2.212, "energy_above_hull_meV_per_atom": 0, "cohesive_energy_eV_per_atom": 5.66, "band_gap_eV": 0.0, "states_at_fermi_level_per_eV_per_atom": 0.68, "unenhanced_sommerfeld_coefficient_mJ_per_K2_per_mol_of_atoms": 1.6, "density_g_per_cm3": 5.96, "volume_Å3_per_atom": 25.49, "magnetic_order": "ferrimagnetic", "kind_of_order_is_decided_in_this_method": false, "net_moment_μB_per_formula_unit": 0.12, "dimensions_of_bonding": 3, "is_polar": false, "nearest_neighbours_Å": {"Ce–S": 2.92, "Ce–As": 2.94}, "neighbours": {"Ce1": "2 As at 2.94 Å and 4 S at 2.94 Å [CeAs₂S₄ octahedron]", "Ce2": "5 S (1 at 2.92 and 4 at 2.94 Å) and 1 As at 2.97 Å [CeS₅As octahedron]", "As": "6 Ce (4 at 2.94 and 2 at 2.97 Å)", "S1": "6 Ce (2 at 2.92 and 4 at 2.94 Å)", "S2": "6 Ce at 2.94 Å"}, "lowest_mixture_of_other_formulas": [{"formula": "Ce6AsS5", "space_group": "C2/m", "share_of_atoms": 0.75, "formation_energy_eV_per_atom": -2.259, "structure_is_from": "Alexandria"}, {"formula": "Ce2AsS", "space_group": "R-3m", "share_of_atoms": 0.25, "formation_energy_eV_per_atom": -2.07, "structure_is_by_analogy": true}], "energy_above_that_mixture_meV_per_atom": -1}, "notes_on_the_results": {"notes": ["Through its 2 As and 4 S, Ce1 shares edges with 12 Ce, and corners with 6 Ce (Ce–S/As–Ce 180°). Through its 1 As and 5 S, Ce2 shares edges with 12 Ce, and corners with 6 Ce (Ce–S/As–Ce 179 to 180°).", "The relaxed crystal is itself among the listed phases, one from Alexandria.", "The magnetic order is undecided, since the lowest states are too close to rank with confidence.", "The magnetic order is in doubt, since the runs that ranked the orders may have filled the orbitals differently."]}, "run_times": {"relaxation_and_ground_state": ["The learned potential PET-MAD, first guess at the structure, which DFT may not use (8 atoms): 15 s on 4 vCPUs (Intel Xeon).", "r²SCAN single point, 9 runs (8 atoms, spin-polarised): from 72 s (75 k-points) to 5.8 min (432 k-points) on 4 vCPUs (Intel Xeon), summing to 25 min.", "r²SCAN single point, 10 runs (spin-polarised): from 36 s to 6.9 min (both of those: 16 atoms, 128 k-points, light settings) on 16 vCPUs, summing to 22 min.", "r²SCAN relaxation (8 atoms, 200 k-points, spin-polarised, 6 steps): 4.9 min on 4 vCPUs (Intel Xeon 6975P-C).", "r²SCAN relaxation, 3 runs (8 atoms, spin-polarised): from 83 s (200 k-points, 4 steps) to 3.2 min (200 k-points, 5 steps) on 16 vCPUs, summing to 7.5 min.", "r²SCAN single point (8 atoms, 245 k-points, light settings): 10 s on 4 vCPUs (Intel Xeon).", "r²SCAN single point with band energies (8 atoms, 432 k-points, bands at 105 k-points, spin-polarised): 83 s on 16 vCPUs (Intel Xeon).", "Together these used 10 vCPU-hours."]}}